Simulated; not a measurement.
{"formula": "K5Te3", "space_group": "I4/m", "property": "dielectric response", "method": {"name": "r²SCAN perturbation theory for the field, and r²SCAN+rVV10 finite displacements for the vibrations, at 0 K", "program": "dft", "known_error": "In our tests against measurements, in r²SCAN, electronic permittivities of main-group and closed-shell compounds were typically 4% too high (65 crystals), and static ones under 20 were 4% off (85, mostly measured at room temperature)."}, "notes": ["In our tests on crystals that have gaps under 1.5 eV and no Pb or Bi, the electronic permittivity was up to 40% off.", "The indices and the reflectance, at normal incidence, hold well below the gap and above the vibrations, and the polarisability is by Clausius and Mossotti's relation. A single permittivity is a mean over directions, and the single index and the reflectance follow from the mean electronic permittivity. The principal indices are listed lowest first, and the birefringence is their spread.", "Tensors have x along a and y in the plane of a and b, and a Born tensor is that of the atom at its site's listed position, with a row for each direction of the field. An element's sites are numbered in the structure's order.", "The listed frequencies are harmonic, at Γ and transverse, with each degenerate set given once. Stability away from Γ wasn't calculated.", "The values leave out spin–orbit coupling."], "caution": "Some of these results are doubtful; see the notes after them.", "values": {"static_permittivity": 8.16, "electronic_permittivity": 4.27, "ionic_permittivity": 3.89, "refractive_index": 2.07, "principal_refractive_indices": [1.96, 1.96, 2.267], "birefringence": 0.308, "reflectance_below_the_gap": 0.121, "electronic_polarisability_Å3_per_formula_unit": 36.9, "static_permittivity_tensor": [[7.35, 0, 0], [0, 7.35, 0], [0, 0, 9.8]], "electronic_permittivity_tensor": [[3.84, 0, 0], [0, 3.84, 0], [0, 0, 5.14]], "born_charges_e": [{"site": "K1", "mean": 0.89, "tensor": [[0.9, -0.01, 0], [0.01, 0.9, 0], [0, 0, 0.86]]}, {"site": "K2", "mean": 1.13, "tensor": [[1.13, -0.01, 0], [-0.01, 1.06, 0], [0, 0, 1.19]]}, {"site": "K3", "mean": 1.05, "tensor": [[1.05, -0.01, 0], [-0.02, 1.13, 0], [0, 0, 0.97]]}, {"site": "Te1", "mean": -1.11, "tensor": [[-1.17, 0, 0], [0, -1.17, 0], [0, 0, -1.0]]}, {"site": "Te2", "mean": -2.07, "tensor": [[-2.05, -0.01, 0], [-0.02, -2.05, 0], [0, 0, -2.1]]}], "infrared_active_frequencies_cm-1": [44, 50, 68, 80, 94, 97, 104, 110, 114, 122, 152], "permittivity_that_each_adds": [0.01, 0.03, 0.22, 0.84, 0.95, 0.71, 0.48, 0.27, 0.0, 0.29, 0.09], "other_optical_frequencies_cm-1": [45, 53, 53, 60, 62, 73, 74, 83, 85, 89, 91, 92, 99, 99, 103, 109, 109, 122, 127, 147, 166, 182], "highest_polar_longitudinal_frequency_cm-1": 159}, "structure": {"cell": {"a": 13.618, "c": 6.384}, "sites": [["K", "4d", 0, 0.5, 0.25], ["K", "8h", 0.088, 0.2191, 0], ["K", "8h", 0.2749, 0.4094, 0], ["Te", "4e", 0, 0, 0.2797], ["Te", "8h", 0.1558, 0.6561, 0]], "relaxed_in": "r²SCAN+rVV10", "starting_structure": "a measured one from the Crystallography Open Database"}, "ground_state": {"method": "r²SCAN+rVV10", "program": "dft", "energy_above_hull_meV_per_atom": 0, "magnetic_order": "none"}, "notes_on_the_results": {"notes": ["The least direct gap is only 0.49 eV in r²SCAN+rVV10, whose gaps are usually too narrow, so the electronic permittivity and the figures that grow with it may be too large. In our tests r²SCAN's ε∞ was 7% above measurement in GaAs, but 29% in Cu₂O, whose band edge has d states.", "Of the 3.89 that the ions add to the mean permittivity, 0.95 comes from the vibration at 94 cm⁻¹ (kinetic energy 88% K and 12% Te), 0.84 from that at 80 cm⁻¹ (86% K and 14% Te) and 0.71 from that at 97 cm⁻¹ (75% K and 25% Te). The lowest vibration that adds 0.1 or more is at 68 cm⁻¹ (89% Te and 11% K), and adds 0.22. The polar vibrations' mean frequency, weighted by what each adds and taken over inverse squares, is 92 cm⁻¹.", "The lowest optical vibration's kinetic energy is 94% Te, and the highest one's 95% K.", "The structure's symmetry forbids piezoelectricity.", "The remaining notes are on the crystal's structure and ground state.", "In r²SCAN+rVV10, a gap as narrow as this crystal's is often half the real one, or less."]}, "run_times": {"this_property": ["r²SCAN+rVV10 finite-difference Γ-point phonons with their ground state (16 atoms, 81 k-points): 4.6 min on 16 vCPUs (AMD EPYC).", "r²SCAN DFPT permittivity and Born charges with their ground state (16 atoms, 81 k-points, further k-points of its own for the field's response): 7.7 min on 4 vCPUs (AMD EPYC 9R45).", "Together these used 1.7 vCPU-hours."]}}